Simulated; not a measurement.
{"formula": "Ag4TeS4", "space_group": "I4/m", "property": "band gap", "method": {"name": "HSE06, without phonons or spin–orbit coupling", "program": "dft", "known_error": "In our tests HSE06 closed several narrow gaps, of up to 0.3 eV, and an optical one of 0.75 eV. A zero can also be false where the real crystal has a lower symmetry."}, "notes": ["The calculation keeps the crystal's symmetry, so it could miss a gap that needs orbitals or charges to order, or atoms to pair."], "structure": {"cell": {"a": 10.472, "c": 3.902}, "sites": [["Ag", "8h", 0.1597, 0.3392, 0], ["Te", "2a", 0, 0, 0], ["S", "8h", 0.0535, 0.7555, 0]], "relaxed_in": "r²SCAN", "starting_structure": "a calculated one from the Alexandria database"}, "values": {"band_gap_eV": 0.0, "band_gap_with_spin_orbit_eV": null}, "ground_state": {"method": "r²SCAN", "program": "dft", "energy_above_hull_meV_per_atom": 91, "band_gap_eV": 0.0, "band_gap_with_spin_orbit_eV": 0.0, "magnetic_order": "none"}, "notes_on_the_results": {"notes": ["HSE06 with spin–orbit coupling wasn't run, since so plain a metal would have no gap with it either."]}, "run_times": {"this_property": ["HSE06 single point with band energies (9 atoms, 81 k-points, bands at 10 k-points): 29 s on 16 vCPUs (AMD EPYC).", "HSE06 single point (9 atoms, 81 k-points): 19 s on 16 vCPUs (AMD EPYC).", "Together these used 13 vCPU-minutes."]}}